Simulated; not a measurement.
{"film": "amorphous In–Ga–Zn oxide (In:Ga:Zn = 3:2:1)", "defect": "one H in an oxygen vacancy", "method": "Plane-wave PAW DFT in VASP 6.6.1, with the potentials In_d, Ga_d_GW, Zn, O and H, at 450 eV, in a periodic amorphous cell of about 72 metal atoms, made self-consistent at the one k-point (¼, ¼, ¼). Each run begins with a rough one in PBEsol, which in a charged cell gives a BRMIX warning, as it starts from neutral atoms. Every run is a single point at a structure that r²SCAN relaxed in our DFT code, in a cell that a learned potential had quenched. A defect's structure is a minimum from a search about one site. It needn't be the lowest there, nor its charge the stable one. The cell has one defect for about 100 O, and a uniform background cancels any charge. Its O are matched to the perfect film's by the least movement, which also names any vacant site, and a distance from the defect is from the nearest of that site and its H. r²SCAN and LAK are meta-GGAs, and HSE06 is a screened hybrid. A shift is a core electron's binding energy, as XPS sees it, less its element's mean in the perfect cell. An initial-state shift has no hole, and is that of the depth of r²SCAN's 1s level, for the metals too. A shift with the hole comes from the cost in total energy of taking an electron from one atom's O 1s, In 3d, Ga 2p or Zn 2p shell and out of the cell, while the valence electrons relax, without spin, and the atoms and the other core electrons are held. That cost less the 1s level's depth is set against its mean over eight O, or two atoms of that metal, drawn at random from the perfect cell, and the difference is added to the initial-state shift. A defect's cell is aligned with the perfect one on the levels of the half of the atoms that lie furthest from the defect. The atoms described are any hydroxyl's O, the nearest metal to any H on metal and, where electrons are trapped, the nearby metal or pair of metals whose spheres gain most s electrons in r²SCAN. Beside an H, those must also match the metals that hold the electrons in our DFT code. If that leaves no O or no metal, the most changed one is added, which is that within 4 Å whose 1s level the defect moves most, up or down. In, Ga and Zn count as bonded to O within 2.65, 2.35 and 2.5 Å, and to H within 2.45, 2.2 and 2.25, and H to O within 1.3.", "film's_making": "The film is modelled by 8 cubic, periodic and stoichiometric cells of 174 atoms, with no surface and no hydrogen of their own. A learned potential cooled each from a melt, at 10 K/ps from 1,900 to 700 K, at no pressure. r²SCAN relaxed the cells to zero pressure, though a cube keeps a shear stress of about 1 GPa, and aged them: it put a vacancy (neutral, and +2) or a proton at each O, or a hydride beside each metal atom, relaxed, undid that and relaxed again, and kept any form that was over 0.04 eV lower with no O–O or metal–metal bond. A wider search can still find lower ones. A sputtered or ALD film isn't made so, and its structure may differ.", "known_errors": "An initial-state shift can have the wrong sign beside a defect: in our first 450 or so defects, r²SCAN's hole added 0.4 to 1.0 eV at a hydroxyl, and took 0.3 to 1.0 eV from a metal with trapped electrons, 0.2 ± 0.1 from a hydride's metal and 0.1 ± 0.2 from an O beside a vacancy. Beside a charged defect that was alone, with no free carriers, the shifts would be roughly 0.2 eV higher for each positive charge and lower for each negative one, which can be 100% of them, and that isn't added. The few drawn atoms leave the zero of the shifts with a hole unsure by about 0.04 eV, or 8% of a shift of 0.5 eV. In five defects' cells, a cutoff of 600 eV or four k-points moved r²SCAN's shifts by at most 0.01 eV, or 2% of their mean size. Between gases, such shifts were within about 5% of those of PySCF with all electrons, though each metal had only two or three gases. No larger cell was tried, and no second code has repeated a film.", "lab_check": "Against hydroxyls' measured O 1s shifts in eight crystalline hydroxides and oxyhydroxides, r²SCAN's were 14% (0.16 eV) off on average, mostly too small, which passes our bar of 25%. LAK's and HSE06's were 12% off. In amorphous InGaZnO₄, ZnGa₂O₄ and ZnAl₂O₄, seven separations of O 1s from a metal's line, less the same in that metal's own oxide, were 92% (0.23 eV) off in r²SCAN, which misses that bar, though the sources themselves scatter by 0.1 to 0.3 eV. The shifts of metal–metal bonds in GaSe and InSe had the right sign and were 33% too small, but are too few for a test. No shift at a vacancy or a hydride was checked.", "series": "XPS shifts: single H atoms in oxygen vacancies in amorphous In–Ga–Zn oxide (In:Ga:Zn = 3:2:1)", "cell": {"name": "cell 1, site 154, from a later search", "atoms_with_no_defect": "In36 Ga24 Zn12 O102", "side_Å": 13.07, "film's_density_g/cm³": 6.15}, "charge": "−1", "hydrogen_is": "H on metal", "metals_about_the_vacant_site_in_the_perfect_film": "In3Ga", "atoms_within_4_Å_of_the_defect_or_described_below,_by_their_numbers_in_this_cell,_xyz_in_Å": "the vacant site: 0.05 -1.25 -1.58; H 173: 0.00 0.00 0.00; Ga 50: -0.63 0.37 -1.42; In 8: 1.74 -1.57 -1.13; O 142: -1.13 -0.40 -3.04; In 30: -0.75 -3.11 -0.69; Zn 61: 0.93 -0.25 2.02; In 31: -0.28 -2.10 -3.82; O 163: -2.10 1.28 -0.60; O 101: 2.16 -1.07 0.81; O 130: 0.14 1.96 -1.93; O 120: -0.96 -0.94 2.42; In 2: -2.56 -0.21 1.02; O 83: -2.39 -1.80 -0.38; O 166: -1.01 -3.68 -2.74; O 76: 1.31 -3.75 -0.70; O 78: 2.68 -0.09 -2.52; O 157: 0.52 1.39 3.01; O 131: 1.70 -2.33 -4.31; In 9: -0.98 3.17 -0.59; O 135: 0.87 3.31 0.68; Ga 55: 3.25 -1.54 -3.53; O 132: 3.58 -2.59 -1.95; O 140: -0.14 -3.49 1.66; O 108: 3.24 2.01 -0.93; O 102: -2.63 1.38 2.58", "about_this_form": ["A wider search in r²SCAN has since found a lower form at this site and charge.", "In r²SCAN this form's highest filled level lies over the conduction edge or within 0.3 eV of it, so in a larger cell the band may take its electrons.", "Its H is bonded as at charge +1, and metals nearby trap the two further electrons. Except in Ga-rich films with no In, such forms nearly always lie over their site's form at +1 in HSE06, even with the Fermi level at the conduction edge."], "atoms": [{"line": "O 1s of atom 163", "is": "the most changed O within 4 Å", "neighbours_(and_how_many_O_each_metal_has)": "Ga at 1.91 Å (3 O), In at 2.20 Å (6 O), In at 2.25 Å (6 O), In at 2.27 Å (6 O)", "from_the_defect_Å": 2.53, "in_the_perfect_film": "Ga at 1.88 Å (4 O), In at 2.22 Å (6 O), In at 2.23 Å (6 O), In at 2.35 Å (6 O)", "moved_from_there_Å": 0.21, "initial-state_shift_in_r²SCAN_eV": 0.04, "of_which_the_change_from_the_perfect_film_eV": -0.38, "shift_with_the_hole_eV": {"r²SCAN": -0.13, "LAK": -0.14, "HSE06": -0.16}}, {"line": "Ga 2p of atom 50", "is": "the nearest metal to an H on metal", "neighbours": "O at 1.83, 1.86 and 1.91 Å; H at 1.60 Å; nearest metal In at 2.94 Å", "from_the_defect_Å": 1.6, "in_the_perfect_film": "O at 1.82, 1.85, 1.87 and 1.88 Å; nearest metal In at 3.04 Å", "moved_from_there_Å": 0.56, "initial-state_shift_in_r²SCAN_eV": 0.07, "of_which_the_change_from_the_perfect_film_eV": 0.1, "shift_with_the_hole_eV": {"r²SCAN": -0.36, "LAK": -0.41, "HSE06": -0.42}}, {"line": "In 3d of atom 8", "is": "a metal with a share of the trapped electrons", "neighbours": "O at 2.05, 2.23, 2.25 and 2.27 Å; nearest metal Ga at 2.84 Å", "from_the_defect_Å": 1.78, "in_the_perfect_film": "O at 2.00, 2.09, 2.15, 2.17 and 2.20 Å; nearest metal Ga at 2.82 Å", "moved_from_there_Å": 0.34, "s_electrons_gained_in_r²SCAN": 0.13, "initial-state_shift_in_r²SCAN_eV": 0.12, "of_which_the_change_from_the_perfect_film_eV": 0.1, "shift_with_the_hole_eV": {"r²SCAN": -0.71, "LAK": -0.73, "HSE06": -0.85}}, {"line": "In 3d of atom 30", "is": "a metal with a share of the trapped electrons", "neighbours": "O at 2.11, 2.13, 2.14, 2.16 and 2.46 Å; nearest metal In at 2.96 Å", "from_the_defect_Å": 2.21, "in_the_perfect_film": "O at 2.11, 2.12, 2.14, 2.16, 2.20 and 2.39 Å; nearest metal Ga at 3.04 Å", "moved_from_there_Å": 0.04, "s_electrons_gained_in_r²SCAN": 0.06, "initial-state_shift_in_r²SCAN_eV": 0.14, "of_which_the_change_from_the_perfect_film_eV": 0.25, "shift_with_the_hole_eV": {"r²SCAN": -0.4, "LAK": -0.43, "HSE06": -0.51}}], "other_atoms_within_4_Å": {"columns": "the atom (and its neighbours), its distance from the defect in Å, its initial-state shift in r²SCAN, and the change in that from the perfect film, in eV", "rows": ["O 142 (In2Ga) 2.06 0.44 0.32", "Zn 61 (4 O and 1 H, was 5 O) 2.24 -0.01 0.07", "In 31 (4 O, was 5 O) 2.41 0.41 0.07", "O 101 (InGaZn) 2.54 -0.23 -0.28", "O 130 (In2Ga) 2.75 -0.57 -0.28", "O 120 (In2GaZn) 2.77 -0.36 -0.06", "In 2 (6 O) 2.77 0.13 0.12", "O 83 (In3) 2.78 -0.19 0.12", "O 166 (In2Ga) 2.89 -0.07 -0.01", "O 76 (In3Zn) 2.94 -0.20 -0.15", "O 78 (In3Ga) 3.02 -0.41 -0.17", "O 157 (InGaZn) 3.36 0.00 -0.02", "O 131 (In2Ga) 3.37 0.34 -0.12", "In 9 (6 O) 3.37 0.23 -0.15", "O 135 (In2Ga2) 3.49 0.32 -0.05", "Ga 55 (4 O) 3.76 -0.02 -0.15", "O 132 (In2GaZn) 3.79 0.17 -0.22", "O 140 (In2Ga2) 3.87 0.32 -0.11", "O 108 (In3) 3.93 -0.72 -0.08", "O 102 (In3Zn) 3.93 0.08 0.06"]}, "initial-state_shifts_in_r²SCAN_of_the_cell's_101_O": {"mean_change_from_the_perfect_film_of_the_16_within_4_Å_eV": -0.09, "greatest_eV": {"here": 1.14, "at_the_same_sites_in_the_perfect_film": 1.12}, "number_over_+0.8_eV": {"here": 1, "at_the_same_sites_in_the_perfect_film": 1}}, "rough_addition_to_the_shifts_beside_the_defect_if_it_were_alone,_with_no_background_or_free_carriers,_as_a_point_charge_in_the_film's_calculated_static_permittivity_eV": -0.18, "mean_seconds_for_one_hole_on_16_vCPUs,_with_the_last_two_starting_from_r²SCAN's_orbitals": {"the start in PBEsol": 305, "r²SCAN": 569, "LAK": 731, "HSE06": 3387}, "run_times": ["r²SCAN ground state, with core levels and field gradients, in VASP, 2 runs (174 atoms): 734 to 773 s each on 16 vCPUs (AMD EPYC, Intel Xeon).", "single points with a core hole in r²SCAN, then LAK, then HSE06, in VASP, 4 runs (174 atoms): 4,307 to 6,488 s each on 16 vCPUs (AMD EPYC, Intel Xeon).", "LAK ground state, with core levels and field gradients, in VASP (174 atoms): 645 s on 16 vCPUs (Intel Xeon).", "HSE06 ground state, with core levels and field gradients, in VASP (174 atoms): 2,412 s on 16 vCPUs (Intel Xeon)."]}